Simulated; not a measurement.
{"material": "amorphous Hf₄₈Y₂₀Al₁₇La₁₅ oxynitride with 50% N", "nominal_atomic_percent": {"Al": 7.11, "Hf": 20.07, "La": 6.27, "N": 29.1, "O": 29.1, "Y": 8.36}, "how_its_cells_were_made": "The learned potential PET-MAD-S 1.6 cooled 6 melts of about 99 atoms (starting temperature 4500 K) at 98 to 300 K/ps, with its pressure corrected to DFT's, to 45% of their starting temperature, and then to 300 K in a few ps. VASP, in r²SCAN+rVV10 without spin, then relaxed each glass's atoms and volume at 0 K. Springs kept the hot anions from pairing. So fast a quench leaves more disorder than a real glass has, and the composition may really crystallise or unmix.", "cells": 6, "density": {"method": "The volume that VASP's r²SCAN+rVV10 gave after the learned potential's quench.", "known_error": "It was 4% from the measured density (root mean square) in 45 oxide glasses and dense films.", "g_per_cm3": 7.34}, "thermal_conductivity": {"method": "Calculated by the harmonic theory of Allen and Feldman, in r²SCAN+rVV10 without spin, by our plane-wave PAW DFT code. That relaxed each cell's atoms again at its volume, to 0.003 eV/Å, and found its force constants by perturbation theory, at 500 eV and Γ. They were interpolated to 4×4×4 wavevectors, with the long-ranged forces of the Born charges. A mode's diffusivity sums its couplings to the others by the heat flux, and we gave that sum's delta function a Gaussian's standard deviation of 1.1 meV, which is four spacings of the lower half of the modes. The modes have Bose–Einstein statistics, and the structure is frozen at every temperature. Anharmonicity, the long free paths of sound waves, any electrons' heat and a film's interfaces are left out.", "known_error": "It usually reads low, and it failed its check on films. For about 55 bulk oxide glasses at room temperature, it gave a median 0.8 of the measured value, and 0.65 to 1.1 for eight in ten. About a quarter of those were measured as diffusivities, which we multiplied by our own heat capacities. For 19 oxide and nitride films the median was 0.8 too, but that range was 0.5 to 1.6, and it predicted the changes between one laboratory's films no better than assuming none. In–Zn and In–Ga–Zn oxides read 0.45 to 0.75, and no oxide of Hf or Zr could be checked. Other temperatures are nearly unchecked, and the cold values can be much lower still, as Si₃N₄'s was at 100 K.", "numerical_tests": "In tests on three to fourteen oxide cells each, other k-points, a higher cutoff or HSE06 moved the value at 300 K by under 2%. Twice the atoms moved Al₂O₃'s by 2%, and SiO₂'s by −1 ± 8%. VASP's force constants, with our own sum, agreed within 3% in two cells.", "at_300_k_w_per_m_k": 0.723, "its_standard_error_over_the_cells": 0.01, "by_cell_at_300_k_w_per_m_k": {"1": 0.771, "2": 0.728, "3": 0.719, "4": 0.69, "5": 0.691, "6": 0.741}, "thermal_diffusivity_at_300_k_mm2_per_s": 0.324, "by_temperature_w_per_m_k": {"100 K": 0.376, "150 K": 0.503, "200 K": 0.6, "250 K": 0.672, "300 K": 0.723, "400 K": 0.788, "500 K": 0.824, "600 K": 0.846}}, "minimum_thermal_conductivity": {"method": "Cahill and Pohl's formula, for comparison, with the speeds of sound from Voigt's averages of VASP's r²SCAN+rVV10 elastic constants. For those a learned potential proposed how the ions follow a strain.", "known_error": "For about 75 oxides and nitrides, the value at 300 K was a median 1.0 times the measured one, and 0.7 to 1.6 for eight in ten. Such cells' Young's moduli average about a fifth under the measured ones, so the speeds are probably a tenth low.", "longitudinal_and_transverse_speeds_km_per_s": [4.83, 2.5], "at_300_k_w_per_m_k": 0.85, "at_high_temperature_w_per_m_k": 0.93}, "thermodynamics": {"method": "Our harmonic sums over the same r²SCAN+rVV10 modes of our DFT code, at constant volume.", "known_error": "They weren't checked against measurements. They leave out anharmonicity, expansion, the glass transition and the configurational entropy.", "heat_capacity_j_per_g_k": {"100 K": 0.134, "150 K": 0.194, "200 K": 0.242, "250 K": 0.277, "300 K": 0.304, "400 K": 0.337, "500 K": 0.356, "600 K": 0.368}, "vibrational_entropy_at_300_k_j_per_k_and_mole_of_atoms": 21.1, "zero_point_energy_mev_per_atom": 66.6}, "vibrations": {"method": "Our sums over the same harmonic r²SCAN+rVV10 modes and Allen–Feldman diffusivities of our DFT code, with the cells pooled. A participation ratio is 1 where all atoms share a mode's energy equally.", "known_error": "They weren't checked against measurements. In four cells of various glasses, VASP's wavenumbers agreed within about 5 cm⁻¹ (root mean square). So small a cell describes the lowest band poorly, and overstates a localised mode's participation ratio.", "columns": ["per cent of the modes", "their mean diffusivity in mm²/s", "per cent of the conductivity at 300 K", "their mean participation ratio at Γ", "per cent of the infrared intensity at Γ, by the Born charges of every cell"], "by_wavenumber_per_cm": {"0 to 50": [2.3, 0.789, 7.2, 0.19, 0.1], "50 to 100": [9.0, 0.476, 17.2, 0.23, 1.0], "100 to 150": [11.2, 0.38, 16.7, 0.26, 1.7], "150 to 200": [9.1, 0.303, 10.5, 0.29, 2.8], "200 to 250": [7.9, 0.227, 6.6, 0.31, 4.9], "250 to 300": [6.5, 0.227, 5.2, 0.3, 9.0], "300 to 350": [6.6, 0.256, 5.6, 0.29, 12.1], "350 to 400": [6.7, 0.283, 5.9, 0.29, 11.8], "400 to 450": [6.5, 0.302, 5.7, 0.29, 11.3], "450 to 500": [6.4, 0.302, 5.1, 0.28, 10.5], "500 to 550": [6.0, 0.3, 4.4, 0.27, 8.8], "550 to 600": [5.1, 0.298, 3.4, 0.26, 7.4], "600 to 650": [4.3, 0.287, 2.5, 0.25, 5.7], "650 to 700": [3.6, 0.271, 1.7, 0.22, 3.9], "700 to 750": [3.4, 0.224, 1.2, 0.17, 3.4], "750 to 800": [2.6, 0.172, 0.6, 0.12, 2.7], "800 to 850": [1.8, 0.121, 0.3, 0.08, 1.7], "850 to 900": [0.7, 0.037, 0.0, 0.03, 0.7], "900 to 950": [0.3, 0.009, 0.0, 0.02, 0.2], "950 to 1000": [0.1, 0.016, 0.0, 0.02, 0.1]}}, "dielectric_response": {"method": "Perturbation theory in r²SCAN+rVV10 by our DFT code, on a shifted 2×2×2 mesh, with the ions' part from the harmonic modes at Γ. One soft mode can dominate that part in a cell, so these are medians over every cell.", "known_error": "These weren't themselves checked against measurements. In 356 oxide cells both constants were a median 2% above those of a method in VASP, whose static constant erred by about 25% against measured oxides. That one was 1.6 to 1.8 times too high for five of nine films with much La or Zr, and only 0.4 to 0.6 of the four highest measured constants, those of Nb₂O₅, SrTa₂O₆, LaLuO₃ and a bismuth borate.", "electronic_dielectric_constant": 5.29, "static_dielectric_constant": 20.9, "mean_born_charges_e": {"Al": 2.71, "Hf": 4.41, "La": 4.24, "N": -3.12, "O": -2.58, "Y": 3.78}}, "notes_on_the_results": {"remarks": ["1 of the 6 melts showed Bragg peaks at first, and ended amorphous only when cooled again, faster."]}, "run_times": ["r²SCAN+rVV10 relaxation, perturbation theory with a field and Allen–Feldman sums in our DFT code, 6 runs (98 to 103 atoms): 711 to 1,104 s each on 16 vCPUs (AMD EPYC)."]}